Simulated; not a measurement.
{"formula": "RbTl2ZnBr5", "space_group": "I4/mcm", "property": "refractive index and optical absorption", "method": {"name": "r²SCAN with spin–orbit coupling, by independent particles, with the shift that would give HSE06's gap without the coupling, and without excitons, local fields or phonons", "program": "dft", "known_error": "In our tests it missed 15 measured gaps of compounds of Tl, Pb or Bi by 0.4 eV on average, mostly too low, and eight refractive indices were 4% too high."}, "notes": ["Each transition is smeared by 0.1 eV, which limits how well an onset is placed.", "In our tests on five halides of Tl or Pb, HSE06's gap with the coupling was 0.4 to 1.0 eV narrower than the measured one.", "The remaining notes are on the crystal's structure and ground state.", "Without spin–orbit coupling, the gap in r²SCAN+rVV10 of a halide of Tl or Pb is typically about 10% too narrow.", "With spin–orbit coupling a gap in r²SCAN+rVV10 is usually too narrow, so it needn't be nearer the real one than the gap without."], "structure": {"cell": {"a": 8.674, "c": 15.08}, "sites": [["Rb", "4a", 0, 0, 0.25], ["Tl", "8h", 0.1533, 0.6533, 0], ["Zn", "4b", 0, 0.5, 0.25], ["Br", "4c", 0, 0, 0], ["Br", "16l", 0.1543, 0.6543, 0.3482]], "relaxed_in": "r²SCAN+rVV10", "starting_structure": "a calculated one from the Alexandria database"}, "values": {"refractive_index_at_long_wavelengths": 2.06, "electronic_permittivity": 4.25, "refractive_index_at_589_nm": 2.15, "refractive_index_at_589_nm_by_polarisation": {"across c": 2.17, "along c": 2.11}, "birefringence_at_long_wavelengths": 0.042, "birefringence_at_589_nm": 0.059, "abbe_number": 15, "onset_of_direct_absorption_at_1_per_μm_eV": 3.59, "onset_above_band_gap_eV": 0.1, "onset_of_direct_absorption_at_10_per_μm_eV": 3.96, "direct_absorption_at_589_nm_per_μm": 0, "efficiency_of_an_ideal_solar_cell_0.5_μm_thick_by_direct_absorption_percent": 1.0}, "ground_state": {"method": "r²SCAN+rVV10", "program": "dft", "energy_above_hull_meV_per_atom": 0, "magnetic_order": "none"}, "notes_on_the_results": {"notes": ["Every transition is moved up by 0.44 eV, which without the coupling would make the least direct gap 3.81 eV, as in HSE06. The coupling narrows r²SCAN's least direct gap by 0.33 eV, to 3.05 eV, which the shift makes 3.49 eV. It narrows r²SCAN's band gap by 0.33 eV, and the same change turns the 3.81 eV in HSE06 into 3.49 eV.", "Some polarisation reaches 1 per μm at 3.57 eV, and at 3.86 eV all of them do, a spread of 0.29 eV. By axis, it is first reached at 3.57 eV across c and 3.86 eV along c.", "Up to 10 eV, the mean ε₂, smoothed by 0.1 eV, has peaks of 5.1 at 6.2 eV and 3.9 at 9.5 eV.", "Without the coupling, by the same functional and shift, absorption would reach 1 per μm at 3.95 eV, which is 0.14 eV above its band gap of 3.81 eV; the spread between polarisations would be 0.27 eV; the index at 589 nm would be 2.11; the Abbe number would be 18.3; a film's efficiency would be 0.1%."]}, "run_times": {"this_property": ["r²SCAN single point, 2 runs (18 atoms): 10 s (16 k-points) and 15 s (75 k-points) on 4 vCPUs (Intel Xeon).", "r²SCAN single point with band energies (18 atoms, 16 k-points, bands at 38 k-points): 14 s on 16 vCPUs (Intel Xeon).", "r²SCAN single point with band energies, 2 runs (18 atoms, 16 k-points): 10 s (bands at 7 k-points) and 18 s (bands at 15 k-points) on 4 vCPUs (Intel Xeon).", "HSE06 single point with band energies (18 atoms, 16 k-points, bands at 2 k-points): 37 s on 16 vCPUs (Intel Xeon).", "r²SCAN+SOC single point with band energies (18 atoms, 16 k-points, with a search for the band edges over many further k-points): 52 s on 16 vCPUs (Intel Xeon).", "r²SCAN+SOC single point with independent-particle optics (18 atoms, 3×3×3 k-mesh, 12×12×12 k-mesh for the optics, 362 bands): 24 min on 16 vCPUs (Intel Xeon).", "r²SCAN single point with independent-particle optics (18 atoms, 3×3×3 k-mesh, 12×12×12 k-mesh for the optics, 181 bands): 60 s on 16 vCPUs (AMD EPYC).", "r²SCAN single point with independent-particle optics (18 atoms, 32 k-points, 181 bands, k·p interpolation between the k-points): 1.9 min on 4 vCPUs (Intel Xeon).", "Together these used 7.4 vCPU-hours."]}}